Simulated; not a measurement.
{"formula": "Ba2Re6S11", "space_group": "R-3c", "property": "Bader charges", "method": {"name": "r²SCAN, with Bader's analysis of the density", "program": "our DFT code", "known_error": "In our tests on over 100 crystals, our DFT code's and VASP's mean charges of an element differed by 0.01 e in the median, and by about 0.3 e at most, in perchlorates, where our DFT code's match a calculation with all the electrons."}, "notes": ["Sites are numbered by element in the order of the structure's list, and are given only where an element's atoms differ by 0.05 e or more.", "A Bader charge is not an oxidation state: in a salt it's usually smaller, and in an alloy it also counts how the atoms share the space.", "Our own script averages the atoms' charges, and gives any maximum of the density on a bond between two like atoms of a non-metal or metalloid to those atoms.", "The values leave out spin–orbit coupling.", "The remaining notes are on the crystal's structure and ground state.", "The gap in r²SCAN is typically 20 to 30% too narrow, by our tests.", "With spin–orbit coupling a gap in r²SCAN is usually too narrow, so it needn't be nearer the real one than the gap without."], "caution": "The crystal's structure or ground state is in some doubt; see the notes after the results.", "structure": {"cell": {"a": 9.247, "c": 32.119}, "sites": [["Ba", "12c", 0, 0, 0.1884], ["Re", "36f", 0.0216, 0.1721, 0.4664], ["S", "12c", 0, 0, 0.0908], ["S", "18e", 0.7315, 0, 0.25], ["S", "36f", 0.0133, 0.3872, 0.1968]], "relaxed_in": "r²SCAN", "starting_structure": "a measured one from the Crystallography Open Database"}, "values": {"mean_charges_e": {"Ba": 1.54, "Re": 0.99, "S": -0.82}, "charges_of_unlike_sites_e": {"S1": -0.71, "S2": -1.0, "S3": -0.77}, "mean_basin_volumes_Å3": {"Ba": 26.2, "Re": 13.4, "S": 23.9}}, "ground_state": {"method": "r²SCAN", "program": "our DFT code", "energy_above_hull_meV_per_atom": 0, "magnetic_order": "none"}, "notes_on_the_results": {"notes": ["The remaining notes are on the crystal's structure and ground state.", "The ground state's band edges weren't searched for again with spin–orbit coupling, so its gap with that may be too wide."]}, "run_times": {"this_property": ["Our DFT code, r²SCAN single point with Bader charges (38 atoms, 4×4×4 k-mesh): 39 s on 16 vCPUs (AMD EPYC)."]}}